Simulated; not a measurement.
{"formula": "ScCo6Sn6", "space_group": "P6/mmm", "property": "relaxed structure and formation energy", "method": {"name": "r²SCAN", "program": "dft", "known_error": "On magnetic metals in our tests, it missed measured formation enthalpies by 0.08 eV per atom and volumes by 2% on average. Its competing phases and elements may have used any of our builds. Put on one zero, their energies agreed within 0.13 meV per atom in nine of ten, but about one magnetic run in fifty ended in another state."}, "notes": ["A learned potential took the relaxation's first steps, and DFT finished it. No distortion of lower symmetry was looked for, except any that an order of spins or orbitals brings, so the crystal may be unstable against one.", "The values with spin–orbit coupling rest on a further run, with no atom moved and the spins started along c. All the others leave it out.", "The hull is built from a list of measured and predicted phases of these elements, in the same method. Most of those were relaxed by a learned potential and then loosely by DFT, which in a few left the potential's cell as it was.", "In our tests the cohesive energies of 22 transition metals missed by 0.4 eV per atom on average, and a compound carries its elements' errors in proportion.", "The states at the Fermi level are averaged over about 0.1 eV.", "A label such as Sn1 counts that element's sites, in the structure's order.", "The formation energy is relative to hcp Sc (ferromagnetic in r²SCAN, unlike the real metal; the moments lower that metal by about 40 meV per Sc atom), ferromagnetic fcc Co (lower in r²SCAN than its usual form) and grey Sn.", "Our list of phases has no other structure of this formula, so none was compared.", "r²SCAN puts the magnetic metals Cr, Fe and Co too low in energy beside many of their compounds, so one that has been made can seem unstable, most of all where that element is among its competing phases. In our tests, the formation energies of CoSb, Co₂P, Zr₂Co, HfCo₂, FeGe, FeSi and Cr₃Si lay about 0.1 to 0.2 eV per atom above measured ones, but those of Pt's alloys with Cr or Fe (CrPt₃, FePt, FePt₃ and Fe₃Pt) lay about as far below. r²SCAN puts grey tin, the reference for Sn, about 0.1 eV per atom too far below white tin, the metal (against the real difference in Mehl et al., arXiv:2010.07168). So a metal's formation energy can be about 0.1 eV too high for each Sn atom, as our fit to measured intermetallics also finds, with a wide scatter. That changes its energy above the hull only where elemental Sn is a competing phase.", "r²SCAN can give a metal moments that are too large, or that the real one lacks, and can choose the wrong order."], "structure": {"cell": {"a": 5.346, "c": 8.567}, "sites": [["Sc", "1a", 0, 0, 0], ["Co", "6i", 0.5, 0, 0.2477], ["Sn", "2c", "1/3", "2/3", 0], ["Sn", "2d", "1/3", "2/3", 0.5], ["Sn", "2e", 0, 0, 0.3313]], "relaxed_in": "r²SCAN", "before_relaxation": {"source": "a guess, made by putting other elements into another crystal's structure, and relaxing or resizing it with learned potentials", "space_group": "P6/mmm", "cell": {"a": 5.3, "c": 8.425}, "sites": [["Sc", "1a", 0, 0, 0], ["Co", "6i", 0.5, 0, 0.2473], ["Sn", "2c", "1/3", "2/3", 0], ["Sn", "2d", "1/3", "2/3", 0.5], ["Sn", "2e", 0, 0, 0.3307]]}}, "values": {"formation_energy_eV_per_atom": -0.022, "energy_above_hull_meV_per_atom": 90, "cohesive_energy_eV_per_atom": 4.02, "band_gap_eV": 0.0, "states_at_fermi_level_per_eV_per_atom": 0.58, "unenhanced_sommerfeld_coefficient_mJ_per_K2_per_mol_of_atoms": 1.36, "density_g_per_cm3": 8.7, "volume_Å3_per_atom": 16.31, "magnetic_order": "antiferromagnetic", "kind_of_order_is_decided_in_this_method": true, "net_moment_μB_per_formula_unit": 0.0, "formation_energy_with_spin_orbit_eV_per_atom": -0.02, "band_gap_with_spin_orbit_eV": 0.0, "states_at_fermi_level_with_spin_orbit_per_eV_per_atom": 0.58, "dimensions_of_bonding": 3, "is_polar": false, "nearest_neighbours_Å": {"Co–Sn": 2.62, "Sc–Sn": 2.84}, "neighbours": {"Sc": "8 Sn (2 at 2.84 and 6 at 3.09 Å)", "Co": "6 Sn (2 at 2.62, 2 at 2.66 and 2 at 2.77 Å) and 4 Co at 2.67 Å", "Sn1": "6 Co at 2.62 Å, 3 Sc at 3.09 Å and 3 Sn at 3.09 Å", "Sn2": "6 Co at 2.66 Å and 9 Sn (3 at 3.09 and 6 at 3.41 Å)", "Sn3": "6 Co at 2.77 Å, 1 Sc at 2.84 Å and 7 Sn (1 at 2.89 and 6 at 3.41 Å)"}, "shortest_distances_of_other_pairs_Å": {"Sc–Co": 3.41}, "lowest_mixture_of_other_formulas": [{"formula": "Sn", "share_of_atoms": 0.385}, {"formula": "ScCo2Sn", "space_group": "Fm-3m", "share_of_atoms": 0.308, "formation_energy_eV_per_atom": -0.364, "structure_is_from": "the Materials Project"}, {"formula": "Co", "share_of_atoms": 0.308}], "energy_above_that_mixture_meV_per_atom": 90}, "notes_on_the_results": {"notes": ["The relaxed crystal is itself among the listed phases, one built by analogy with a form of ScMn₆Sn₆."]}, "run_times": {"relaxation_and_ground_state": ["The learned potential PET-OMat, first guess at the structure, which DFT may not use (13 atoms): 8 s on 4 vCPUs (AMD EPYC).", "r²SCAN single point, 5 runs (13 atoms): from 6 s (196 k-points, light settings) to 14 s (196 k-points, spin-polarised, light settings) on 4 vCPUs (AMD EPYC), summing to 51 s.", "r²SCAN single point, 16 runs (spin-polarised): from 7 s (26 atoms, 98 k-points, light settings) to 88 s (13 atoms, 486 k-points) on 16 vCPUs, summing to 7.5 min.", "r²SCAN relaxation, 6 runs (spin-polarised): from 9 s (13 atoms, 245 k-points, 5 steps) to 1.8 min (26 atoms, 147 k-points, 6 steps) on 16 vCPUs, summing to 4.1 min.", "r²SCAN single point with band energies (26 atoms, 243 k-points, bands at 57 k-points, spin-polarised): 43 s on 16 vCPUs (Intel Xeon).", "r²SCAN single point with density of states (26 atoms, 72 k-points, 576-point k-mesh for the density of states, spin-polarised): 33 s on 16 vCPUs (Intel Xeon).", "r²SCAN+SOC single point with density of states (26 atoms, 72 k-points, 576-point k-mesh for the density of states): 2.9 min on 16 vCPUs (Intel Xeon).", "Together these used 4.2 vCPU-hours."]}}